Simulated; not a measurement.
{"formula": "Rb3Mn2F7", "space_group": "I4/mmm", "property": "magnetic ground state among collinear orders", "method": {"name": "r²SCAN+U (U = 1.7 eV on Mn)", "program": "dft", "known_error": "On oxides and halides with a U in our tests, it told rightly whether a magnet has a net moment or is an antiferromagnet in 158 of 184, missed measured ordered moments by 0.3 μB on average, and gave an order to 10 of 11 that really have none. Its competing phases and elements may have used any of our builds. Put on one zero, their energies agreed within 0.13 meV per atom in nine of ten, but about one magnetic run in fifty ended in another state."}, "notes": ["The moments are spins alone, and a site's is that within a sphere whose radius is about 0.4 of its atom's shortest bond.", "A label such as F2 counts that element's sites, in the structure's order.", "In our tests on five chlorides and bromides, the gap in r²SCAN with a U was up to 1.5 eV too narrow. We have tested no fluoride, whose gap may be several eV too narrow."], "caution": "Some of these results are doubtful; see the notes after them.", "values": {"magnetic_order": "antiferromagnetic", "kind_of_order_is_decided_in_this_method": true, "net_moment_μB_per_formula_unit": 0.0, "site_moments_μB": {"Mn": [4.24, -4.24], "F2": [0.03, -0.03]}, "list_of_orders": [{"order": "the ground state's order (spins opposed in all of the Mn–Mn pairs at 4.24 Å, all at 4.27 Å and half at 7.51 Å)", "energy_meV_per_magnetic_atom": -24}, {"order": "spins opposed in all of the Mn–Mn pairs at 4.24 Å, none at 4.27 Å and half at 7.51 Å", "energy_meV_per_magnetic_atom": -20}, {"order": "spins opposed in half of the Mn–Mn pairs at 4.24 Å, all at 4.27 Å and half at 7.51 Å", "energy_meV_per_magnetic_atom": -14.9}, {"order": "spins opposed in half of the Mn–Mn pairs at 4.24 Å, none at 4.27 Å and half at 7.51 Å", "energy_meV_per_magnetic_atom": -10.6}, {"order": "parallel spins", "energy_meV_per_magnetic_atom": 0}]}, "structure": {"cell": {"a": 4.242, "c": 22.304}, "sites": [["Rb", "2a", 0, 0, 0], ["Rb", "4e", 0, 0, 0.1853], ["Mn", "4e", 0, 0, 0.4043], ["F", "2b", 0, 0, 0.5], ["F", "4e", 0, 0, 0.3101], ["F", "8g", 0, 0.5, 0.0947]], "relaxed_in": "r²SCAN+U (U = 1.7 eV on Mn)", "starting_structure": "a calculated one, made by putting other elements into a structure from the Materials Project or the Crystallography Open Database and relaxing it with the learned potential PET-OMat"}, "ground_state": {"method": "r²SCAN+U", "program": "dft", "energy_above_hull_meV_per_atom": 0}, "notes_on_the_results": {"notes": ["By their coarse meshes of k-points, the list's energies can be several meV off.", "Spins are opposed in all of the Mn–Mn pairs at 4.24 Å and in all at 4.27 Å. The pairs that F bridges at over 140° are Mn–F–Mn at 4.24 Å (179°) and 4.27 Å (180°), all opposed.", "This is the lowest state found from eight collinear starts. The list's distances and energies, per Mn, are from rougher runs with fewer k-points, on the structure relaxed from parallel spins. With the full k-points, and relaxed only where that promised a gain, this state lies 24 meV per Mn below parallel spins. Relaxing this order promised next to no gain, so its structure is the one to which the parallel start relaxed. The list leaves out further states, from −4.7 up."]}}